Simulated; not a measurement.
{"formula": "W3Si", "space_group": "Pm-3n", "property": "plasma frequency and Fermi velocity", "method": {"name": "r²SCAN", "program": "The DFT code and BoltzTraP2 26.3.1", "known_error": "In our tests on 28 metals, its plasma frequencies missed the measured ones by 13% in the median and were mostly too high, most of all in the magnets Fe and FeSn, at 1.7 and 2.6 times the measured."}, "notes": ["BoltzTraP2 interpolated the bands from 85 irreducible k-points. The sums over the Fermi surface are at 300 K, without spin–orbit coupling. The plasma frequency is Drude's, unscreened. All electrons are taken to have one mean free path λ, which isn't calculated. Correlations that make electrons heavier are left out."], "caution": "The crystal's structure or ground state is in some doubt; see the notes after the results.", "values": {"plasma_frequency_eV": 6.02, "rms_fermi_velocity_1e5_m_per_s": 7.29, "resistivity_times_mean_free_path_1e-16_ohm_m2": 10.0}, "structure": {"cell": {"a": 4.914}, "sites": [["W", "6c", 0.25, 0, 0.5], ["Si", "2a", 0, 0, 0]], "relaxed_in": "r²SCAN", "starting_structure": "a calculated one from the Alexandria database"}, "ground_state": {"method": "r²SCAN", "program": "dft", "energy_above_hull_meV_per_atom": 64, "magnetic_order": "none"}, "notes_on_the_results": {"notes": ["On their own k-mesh, these sums have 0.39 states per eV and atom at the Fermi level.", "The remaining notes are on the crystal's structure and ground state.", "Learned potentials relaxed some other structures of this formula and put them higher, and DFT didn't calculate them, so one may still be lower."]}, "run_times": {"this_property": ["r²SCAN single point with band energies, 4 runs (8 atoms, 500 k-points): from 8 s (bands at 40 k-points) to 13 s (bands at 85 k-points) on 4 vCPUs (AMD EPYC), summing to 43 s.", "r²SCAN single point with band energies (8 atoms, 500 k-points, bands at 320 k-points): 12 s on 16 vCPUs (AMD EPYC).", "BoltzTraP2, band interpolation and Boltzmann transport, 2 runs (8 atoms, 6 bands): 6 s (40 irreducible k-points) and 8 s (85 irreducible k-points) on 4 vCPUs (AMD EPYC).", "Together these used 7.0 vCPU-minutes."]}}